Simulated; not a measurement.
{"formula": "La2YSb3", "space_group": "P-3m1", "property": "band gap", "method": {"name": "HSE06, without phonons or spin–orbit coupling, but for the values that name the coupling", "program": "dft", "known_error": "In our tests HSE06 closed several narrow gaps, of up to 0.3 eV, and an optical one of 0.75 eV. A zero can also be false where the real crystal has a lower symmetry."}, "structure": {"cell": {"a": 4.539, "c": 11.104}, "sites": [["La", "2d", "1/3", "2/3", 0.3271], ["Y", "1a", 0, 0, 0], ["Sb", "1b", 0, 0, 0.5], ["Sb", "2d", "1/3", "2/3", 0.845]], "relaxed_in": "r²SCAN+rVV10", "starting_structure": "a calculated one from the Open Quantum Materials Database"}, "values": {"band_gap_eV": 0.0, "band_gap_with_spin_orbit_eV": 0.0}, "ground_state": {"method": "r²SCAN+rVV10", "program": "dft", "energy_above_hull_meV_per_atom": 6, "band_gap_eV": 0.0, "band_gap_with_spin_orbit_eV": 0.0, "magnetic_order": "none"}, "notes_on_the_results": {"notes": ["The valence and conduction bands overlap, by at least 0.52 eV.", "When HSE06 is made self-consistent with spin–orbit coupling, any gap is still under 0.05 eV."]}, "run_times": {"this_property": ["HSE06 single point with band energies (6 atoms, 72 k-points, bands at 1 k-point): 15 s on 16 vCPUs (AMD EPYC).", "HSE06+SOC single point (6 atoms, 72 k-points): 80 s on 16 vCPUs (AMD EPYC).", "Together these used 25 vCPU-minutes."]}}